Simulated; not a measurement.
{"formula": "MgBe2Se3", "space_group": "Cc", "property": "effective masses", "method": {"name": "r²SCAN without spin–orbit coupling or phonons, as the bare bands' conductivity masses, averaged over each edge's carriers at 300 K", "program": "The DFT code and BoltzTraP2 26.3.1", "known_error": "In our tests against HSE06 with spin–orbit coupling, r²SCAN's mean masses were 8% off for the electrons of 12 semiconductors and 13% off for the holes of nine, which were mostly too light."}, "notes": ["A carrier's mass is the harmonic mean over directions.", "The distance to the next band is the least at one k-point, among the states within 0.1 eV of the edge.", "Coordinates of k are in the reciprocal axes of the conventional cell.", "The remaining notes are on the crystal's structure and ground state.", "The gap in r²SCAN is typically 20 to 30% too narrow, by our tests."], "values": {"electron_mass_mₑ": 0.39, "electron_masses_by_direction_mₑ": {"at 35° from the normal to the bc plane": 0.32, "along b": 0.34, "at 35° from c": 0.58}, "electron_density_of_states_mass_mₑ": 0.39, "effective_density_of_conduction_states_at_300_K_per_cm3": 6.2e+18, "conduction_bottom_at": "zone-boundary point k = (0, 1, 0)", "distance_to_the_next_conduction_band_eV": 1.45, "hole_mass_mₑ": 0.78, "hole_masses_by_direction_mₑ": {"normal to the ab plane": 0.38, "along a": 1.5, "along b": 1.8}, "hole_density_of_states_mass_mₑ": 1.3, "effective_density_of_valence_states_at_300_K_per_cm3": 3.9e+19, "valence_top_at": "Γ", "distance_to_the_next_valence_band_eV": 0.01}, "structure": {"cell": {"a": 6.624, "b": 11.589, "c": 6.565, "beta": 108.44}, "sites": [["Mg", "4a", 0, 0.0877, 0], ["Be", "4a", 0.0024, 0.4167, 0.9946], ["Be", "4a", 0.4961, 0.2431, 0.9937], ["Se", "4a", 0.3549, 0.3986, 0.0964], ["Se", "4a", 0.3594, 0.2315, 0.6274], ["Se", "4a", 0.4054, 0.0803, 0.1305]], "relaxed_in": "r²SCAN", "starting_structure": "a calculated one from the Alexandria database"}, "ground_state": {"method": "r²SCAN", "program": "dft", "energy_above_hull_meV_per_atom": 51, "magnetic_order": "none"}, "run_times": {"this_property": ["r²SCAN single point with band energies, 5 runs (12 atoms, 36 k-points): from 11 s (bands at 75 k-points) to 23 s (bands at 297 k-points) on 16 vCPUs (AMD EPYC), summing to 88 s.", "r²SCAN single point with band energies (12 atoms, 36 k-points, bands at 25 k-points): 12 s on 4 vCPUs (AMD EPYC).", "BoltzTraP2, band interpolation and Boltzmann transport (12 atoms, 4 bands, 623 irreducible k-points): 25 s on 4 vCPUs (Intel Xeon).", "Together these used 26 vCPU-minutes."]}}